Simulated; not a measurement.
{"formula": "Cu3Mo2O9", "space_group": "Pnma", "property": "lattice thermal conductivity", "of": {"temperature_K": 300}, "method": {"name": "the phonons' Boltzmann equation with three-phonon, four-phonon and isotope scattering but none by spins, and wave-like tunnelling between branches, on forces from r²SCAN", "program": "The DFT code, phono3py 4.13 and FourPhonon 1.3, with our own scripts for the force constants", "known_error": "In our tests near 300 K, some in PBEsol, crystals that were too anharmonic for this method or had imaginary modes came out at 0.3 to 4 times the measured value."}, "notes": ["An element's sites are numbered in the order in which the structure lists them.", "Wavevectors q are in the reciprocal axes of the conventional cell.", "The remaining notes are on the crystal's structure and ground state.", "A real form can lie above another if it is made at high pressure or temperature. DFT can also misrank two forms, as r²SCAN puts rutile above anatase, and hcp Co above bcc.", "r²SCAN can choose the wrong magnetic order, or give one to a crystal that really has none."], "caution": "Some of these results are doubtful; see the notes after them.", "values": {"conductivity_W_per_m_K": null}, "structure": {"cell": {"a": 7.776, "b": 6.836, "c": 14.595}, "sites": [["Cu", "4a", 0, 0, 0], ["Cu", "4c", 0.156, 0.25, 0.1344], ["Cu", "4c", 0.3022, 0.25, 0.9327], ["Mo", "4c", 0.1379, 0.25, 0.3813], ["Mo", "4c", 0.2493, 0.25, 0.6583], ["O", "4c", 0.0435, 0.25, 0.607], ["O", "4c", 0.0932, 0.25, 0.0066], ["O", "4c", 0.176, 0.25, 0.2625], ["O", "4c", 0.2232, 0.25, 0.7749], ["O", "4c", 0.4185, 0.25, 0.0975], ["O", "8d", 0.1279, 0.5373, 0.1231], ["O", "8d", 0.2313, 0.0358, 0.431]], "relaxed_in": "r²SCAN", "starting_structure": "a calculated one from the Materials Project"}, "ground_state": {"method": "r²SCAN", "program": "dft", "energy_above_hull_meV_per_atom": 10, "magnetic_order": "antiferromagnetic"}, "notes_on_the_results": {"notes": ["The conductivity isn't settled, since the calculation gives its phonons a mean width of 11.7% of their frequencies, which is too wide for the method, whose limit is 8%. That width may be the method's error, since the crystal has stiff bonds, with phonons up to 993 cm⁻¹, and where such bonds swing, as in a molecular ion, this method can overstate four-phonon scattering. Without four-phonon scattering, whose calculated rates are unsure once they are so high, the mean width would be 6.7%. The fitted force constants give no imaginary phonon.", "The solution itself came to 1.03 W/(m K), as a mean over directions. That and the figures below may be far off, and count as no values. In our tests, crystals that were too anharmonic mostly came out at 0.4 to 0.9 times their measured conductivities, but CuI at 4 times. The force constants were fitted to the forces in 36 randomly displaced supercells, with Born charges found by perturbation theory with PBEsol+U, on the crystal as relaxed in that, with a U of 7 eV on Cu and 4.38 eV on Mo.", "By direction, the solution came to 0.90 W/(m K) along a, 1.34 along b and 0.86 along c. These values by direction aren't settled, since the mesh of phonons is too coarse for them.", "The forces are those of the antiferromagnetic state that was calculated, at 0 K. Its spins then have less symmetry than the crystal, so the fit averages the force constants over their domains, and misses the harmonic forces by 0.2%. Heat that the spins carry is left out, and so is their scattering of phonons. That scattering would lower the lattice's part, above all where the spins are disordered. In our test at 300 K, MnF₂, MnO and MnTe, and NiO and Fe₂O₃ with a U, came out at 0.7 to 1.4 times their measured conductivities, but Cr₂O₃ at 3.4 times.", "The heat capacity is 2.28 MJ/(m³ K). In displacements as large as classical thermal motion's, the cubic forces are 16% of the harmonic ones. The strongest bonds set that figure, which says little of a loosely held atom. Over all the modes, most of which carry little heat, the phonons' widths are on average 11.7% of their frequencies, and would be 6.7% without four-phonon scattering. Four-phonon collisions make 26% of the scattering of those that carry the heat.", "Half of the heat is carried by phonons below 94 cm⁻¹, and nine tenths below 392, in a spectrum that reaches 993 and whose widest gap runs from 536 to 628. Half is carried by free paths of over 1.2 nm, in modes that hold 3.2% of the heat capacity. Half is carried by phonons that are faster than 2.1 km/s, and half by those that live longer than 0.71 ps. These medians follow whichever modes still carry the heat, so more scattering can raise them.", "By frequency, in steps of 100 cm⁻¹ from zero, the shares of the heat are 51, 15, 19, 4, 2, 3 and 3%, with 2% above 700. By branch, counted from the lowest at each wavevector, the first 6 carry 2, 30, 4, 1, 2 and 2%, and the other 162 together 59%.", "These are the 8 modes with the largest shares of the heat on this mesh of 75 wavevectors, each with its number of equivalent wavevectors, its frequency, speed and lifetime, and their joint share: branch 2 at q = (1/5, 0, 0), ×2, 22 cm⁻¹, 2.6 km/s, 31 ps, 12.2%; branch 2 at q = (1/5, 0, 1/3), ×4, 29 cm⁻¹, 2.4 km/s, 16 ps, 9.3%; branch 2 at q = (0, 0, 1/3), ×2, 19 cm⁻¹, 2.5 km/s, 19 ps, 6.4%; branch 3 at q = (1/5, 0, 0), ×2, 30 cm⁻¹, 2.7 km/s, 2.6 ps, 1.2%; branch 3 at q = (1/5, 1/5, 1/3), ×8, 38 cm⁻¹, 2.2 km/s, 1.0 ps, 1.0%; branch 2 at q = (0, 1/5, 0), ×2, 26 cm⁻¹, 2.7 km/s, 1.8 ps, 0.9%; branch 3 at q = (2/5, 0, 0), ×2, 43 cm⁻¹, 2.2 km/s, 3.6 ps, 0.8%; branch 5 at q = (0, 0, 1/3), ×2, 31 cm⁻¹, 3.5 km/s, 1.1 ps, 0.7%. The modes nearest Γ also stand for the longer waves that the mesh misses, so their shares, and those of the lowest frequencies, depend on the mesh. The four-phonon rates are sampled at random, so the lifetime and share of a mode that is scattered mostly that way can be far off.", "It would be 30% higher without four-phonon scattering, 2% higher with one isotope of each element, and the same by relaxation times, which treat every collision as resisting the flow. Tunnelling between modes gives 58% of it, or 0.60 W/(m K), which is left out of the shares of the heat above. Our own correction for the longest sound waves, which phono3py's mesh samples poorly, gives 5% of the conductivity. In grains of 100 nm, whose walls scatter every phonon, it is 0.98 W/(m K), or 95% as much. That includes 0.60 W/(m K) of tunnelling, which was calculated again with the walls' scattering added to the modes' widths. Of the heat in those grains, tunnelling aside, half is carried below 120 cm⁻¹ and nine tenths below 484, and the lowest three branches carry 26%. Tunnelling isn't calculated again for the mean values without four-phonon scattering and with one isotope of each element, but is held at 0.60 W/(m K).", "By the fitted force constants, the lowest optical mode at Γ is 27 cm⁻¹, with 74% of its kinetic energy on O (33% on O5 and 32% on O3) and 20% on Mo (14% on Mo1); and the lowest mode of the waves that double the cell, at q = (0, 0, 1/2), is 23 cm⁻¹, moving the atoms mostly along a, with 37% of its kinetic energy on Mo (20% on Mo1 and 17% on Mo2), 34% on Cu (12% on Cu1 and 12% on Cu3) and 29% on O. Under 40 cm⁻¹ the fit can be off by tens of cm⁻¹, and can hide a weak instability. A mode can be low because its atoms are heavy, so these shares needn't show which atom is held most loosely.", "At 300 K its phonons are strongly damped. Heat then also shifts their frequencies, which is left out, and can change the value by a third or more. The widths and the four-phonon share may be too high, and the conductivity too low, since the crystal has stiff bonds, with phonons up to 993 cm⁻¹, and where such bonds swing, as in a molecular ion, this method can overstate four-phonon scattering.", "A separate calculation of its harmonic spectrum, by frozen waves, found no imaginary mode at its own wavevectors.", "The remaining notes are on the crystal's structure and ground state.", "The crystal's relaxation began in space group Pna2_1 with 56 atoms in the primitive cell, and ended within 0.03 Å of the higher symmetry of space group Pnma.", "Another structure of this formula, one from the Materials Project in space group P-1, lies 7 meV per atom below the crystal.", "In its magnetic order, a distortion shifts atoms by up to 0.01 Å, which is averaged out in the structure that is given.", "Without a U, the gap in r²SCAN of a compound with moments on an open d shell can be several times too narrow."]}, "run_times": {"this_property": ["Drawing of randomly displaced supercells: 4 s on 4 vCPUs (AMD EPYC).", "r²SCAN single point, 40 runs (spin-polarised): from 45 s (224 atoms, 1 k-point) to 11 min (280 atoms, 2×2×2 k-mesh) on 16 vCPUs (AMD EPYC), summing to 98 min.", "PBEsol+U single point, 2 runs (56 atoms, 18 k-points, spin-polarised): 38 to 42 s each on 16 vCPUs (AMD EPYC).", "PBEsol+U search for the lowest filling of the orbitals (56 atoms, 4 k-points, spin-polarised, light settings): 3.1 min on 4 vCPUs (AMD EPYC).", "PBEsol+U relaxation, 2 runs (56 atoms, spin-polarised): 1.9 min (48 k-points, 2 steps) and 2.5 min (18 k-points, 10 steps) on 16 vCPUs (AMD EPYC).", "PBEsol+U single point with band energies, 2 runs (56 atoms, 48 k-points, spin-polarised): 2.4 min (bands at 38 k-points) and 2.7 min (bands at 14 k-points) on 16 vCPUs (AMD EPYC).", "PBEsol+U DFPT permittivity and Born charges with their ground state (56 atoms, 24 k-points, further k-points of its own for the field's response, spin-polarised): 11 min on 16 vCPUs (AMD EPYC).", "phono3py and FourPhonon, phonon Boltzmann transport with three-phonon scattering and randomly sampled four-phonon processes, after a fit of force constants to given forces (56 atoms, 75 three-phonon q-points): 13 min on 16 vCPUs (AMD EPYC).", "Together these used 36 vCPU-hours."]}}